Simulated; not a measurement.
{"title": "SiCl₂ leaving (*Ge)(*Si)SiCl₂, on Si₀.₅Ge₀.₅(100)-(2×1), with one Cl on each dimer atom (after 1 HCl)", "sort": "desorption of a product", "process": "chemical etching, by neutral molecules or atoms in a vacuum, with no ions, light or solvent", "equation": "(*Ge)(*Si)SiCl₂ → the surface without it + SiCl₂(g)", "notation": "A star marks an atom that is bound to the rest of the solid, a dot a dangling bond, and (g) one molecule or atom in the gas.", "surface": "Si₀.₅Ge₀.₅(100)-(2×1), with one Cl on each dimer atom. The surface had already been through (*Ge)(*GeCl)(*Si)SiCl + HCl(g) → (*Ge)(*Si)SiCl₂ + *GeHCl. Each earlier step gave the lowest such product that a search found, whatever its barrier.", "series": [{"series": "A surface atom desorbs with its end groups (the atom's end groups: Cl₂; the atom's bonds to the solid: 2; the earlier steps: 1 × HCl; what leaves with it: Cl₂)", "what_changes": "the surface and its site", "here": "Si₀.₅Ge₀.₅(100)-(2×1), with one Cl on each dimer atom; site 1; (*Ge)(*Si)SiCl₂"}], "method": {"slab": "The slab was cut from the bulk crystal, with 7 atomic layers and an H-capped back. The lowest 2 layers and their H are held. For this record DFT relaxed all but the 32 held atoms of the slab's 82 (Ge₂₈Si₂₈H₁₇Cl₉), in a periodic cell of 11.07 by 11.07 Å at 90° (1.22 nm²) that is 27.5 Å high.", "dft": "Plane-wave PAW DFT, with a cutoff of 510 eV (around which the plane waves fade out), a 2×2 mesh of k-points shifted from Γ by 0.5 and 0.5 of a step, Gaussian smearing of 0.01 eV and a dipole correction. Each gas is one molecule in a box, at the same cutoff. Structures were converged on r²SCAN+rVV10's own forces, to 0.03 eV/Å unless a doubt says otherwise, by our optimiser, in which a learned potential only chooses the next point. Each energy is then a single point with a search for lower electronic states, magnetic ones included. The values in HSE06-D3(BJ), rev-vdW-DF2 and RPBE are such single points on r²SCAN+rVV10's structures, and not those methods' own minima or saddles. RPBE has no dispersion term, so can put a state that dispersion binds, as it does a large adsorbed molecule, far too high.", "search": "Paths were searched with the potential PET-MAD (PET-MAD-S 1.6, learned from r²SCAN without spin), with D3(BJ) added. From 2 choices of reacting atoms it relaxed 96 poses with the bonds half made, tried to climb from 6 of them to saddles, and drove the bonds from 10 other starts, and found 8 paths, repeats included. The choices were of these sorts: directly; with its two neighbours drawn together. 3 of the lowest paths were then tried in DFT. The record gives the lowest, preferring those without side reactions. Each saddle has a negative curvature in DFT, and was followed down on both sides. A lower path, or another reaction altogether, may exist. Beside those counts, a second search from 23 new starts, with another learned potential, offered DFT two further paths. The path that is given came from it. The lowest product was also sought by a second search, from new starts.", "clusters": "A value “on a cluster” is the slab's in HSE06-D3(BJ), plus the named method's less HSE06-D3(BJ)'s on H17Cl3Ge7Si5, which is cut from each structure around the reacting atoms, with H on its 17 cut bonds. A gas is its own cluster. Those runs are the DFT code's, all-electron and scalar-relativistic, with the functionals in x2c-TZVPPall with added diffuse functions, and with no counterpoise correction. Whatever the cluster leaves out, such as most of a molecule's binding by dispersion, stays the hybrid's. As a test of the cut, the change from r²SCAN+rVV10 to HSE06-D3(BJ) in the barrier differs by 0.04 eV between cluster and slab, or 2% of that value.", "zero_point_terms": "They are harmonic, from the vibrations of 12 atoms at and around the reacting bonds, with all the others held."}, "known_errors": ["Against seven measured activation energies of eliminations from silanes, halodisilanes and germanes in the gas, r²SCAN+rVV10 with zero-point terms was off by 0.18 eV on average (8%), and missed our mark on the changes between like reactions (0.28 eV off, or about 100% of their mean size). On those molecules ωB97M-V (7%) and CCSD(T) (5%) met our marks. Taking SiF₂, SiCl₂, GeCl₂ or GeBr₂ out of a whole dimer on a perfect (100) terrace needed about twice the energy that their measured desorption temperatures imply (2.1 eV or 93% more, for an assumed prefactor of 10¹⁴ per second), which missed our mark, so a real face probably loses them by another route.", "In a random 44 steps with a whole barrier, a harder search from another seed moved that by a mean 0.04 eV (3%), and lowered no highest saddle by over 0.05 eV, but in two it found only a barrier 0.3 or 0.5 eV (5 or 48%) higher. Of eight with a partial or stray path, it lowered one by 1.05 eV (75% of those barriers' mean). Of 11 with no barrier, it gave a saddle in one. ", "Energies are electronic ones, extrapolated to no smearing, with no zero-point, thermal or entropy terms and no spin–orbit coupling. They hold for this slab and coverage, and the slab's size wasn't varied for this case.", "A surface that earlier steps prepared may not be in its lowest form. "], "doubts": ["The alloy is one random arrangement, with each layer half Ge and every dimer Si–Ge, whereas Ge gathers at a real face.", "Some of these results are doubtful; see the notes after them."], "reacting_bonds": {"mechanism_searched": "The reacting Si atom and its Cl₂ are drawn away from every atom that holds them.", "site_and_mechanism": "with its two neighbours drawn together", "bonds_to_break": ["Si49–Ge41", "Si49–Si42"], "pairs_that_the_search_drew_together": ["Ge41–Si42"]}, "outcome": "Two saddles were found on the path. The step's largest rise is from the surface before the step to the products apart. The path's end is barely a minimum, and would hardly last.", "values": [{"quantity": "barrier", "definition": "The energy of saddle 2 less that of the surface before the step. It's the path's largest rise from a minimum to a later saddle.", "eV": {"r²SCAN+rVV10": 2.16, "HSE06-D3(BJ)": 2.27, "rev-vdW-DF2": 1.72, "RPBE": 1.46, "ωB97M-V on a cluster": 2.45}, "agreement": "The slab's 3 methods with dispersion span 0.55 eV, or 25% of r²SCAN+rVV10's value.", "zero_point_term_to_add_eV": {"r²SCAN+rVV10": -0.05}}, {"quantity": "reverse barrier", "definition": "The energy of saddle 2 less that of the path's end. It's the largest such rise on the way back from the path's end.", "eV": {"r²SCAN+rVV10": 0.01, "HSE06-D3(BJ)": 0.02, "rev-vdW-DF2": 0.07, "RPBE": 0.0, "ωB97M-V on a cluster": 0.14}, "agreement": "The slab's 3 methods with dispersion span 0.06 eV.", "zero_point_term_to_add_eV": {"r²SCAN+rVV10": 0.01}}, {"quantity": "largest rise", "definition": "Each method's own largest rise from one state to a later one, between the reactants and the products, among the states that it calculated. In r²SCAN+rVV10 it's from the surface before the step to the products apart.", "eV": {"r²SCAN+rVV10": 2.89, "HSE06-D3(BJ)": 3.16, "rev-vdW-DF2": 2.28, "RPBE": 1.46, "ωB97M-V on a cluster": 3.02}, "agreement": "The slab's 3 methods with dispersion span 0.88 eV, or 30% of r²SCAN+rVV10's value.", "zero_point_term_to_add_eV": {"r²SCAN+rVV10": -0.09}}, {"quantity": "reaction energy", "definition": "The energy of the products apart less that of the surface before the step. It's negative where the step releases energy. The surface after is the lowest of 2 relaxed forms.", "eV": {"r²SCAN+rVV10": 2.89, "HSE06-D3(BJ)": 3.16, "rev-vdW-DF2": 2.28, "RPBE": 1.13, "ωB97M-V on a cluster": 3.02}, "agreement": "The slab's 3 methods with dispersion agree on the sign, and span 0.88 eV, or 30% of r²SCAN+rVV10's value. RPBE, without dispersion, has the same sign as r²SCAN+rVV10.", "zero_point_term_to_add_eV": {"r²SCAN+rVV10": -0.09}}, {"quantity": "reaction energy before anything leaves", "definition": "The energy of the path's end less that of the surface before the step.", "eV": {"r²SCAN+rVV10": 2.15, "HSE06-D3(BJ)": 2.26, "rev-vdW-DF2": 1.64, "RPBE": 1.46, "ωB97M-V on a cluster": 2.31}, "agreement": "The slab's 3 methods with dispersion agree on the sign, and span 0.62 eV, or 29% of r²SCAN+rVV10's value. RPBE, without dispersion, has the same sign as r²SCAN+rVV10.", "zero_point_term_to_add_eV": {"r²SCAN+rVV10": -0.06}}, {"quantity": "desorption energy of what leaves", "definition": "The energy of the products apart less that of the path's end. It includes the surface's relaxation afterwards, and no barrier to it was searched for.", "eV": {"r²SCAN+rVV10": 0.74, "HSE06-D3(BJ)": 0.91, "rev-vdW-DF2": 0.64, "RPBE": -0.33, "ωB97M-V on a cluster": 0.71}, "agreement": "The slab's 3 methods with dispersion agree on the sign, and span 0.27 eV, or 36% of r²SCAN+rVV10's value. RPBE, without dispersion, has the opposite sign to r²SCAN+rVV10.", "zero_point_term_to_add_eV": {"r²SCAN+rVV10": -0.03}}], "rate_constants": {"about": "log₁₀ of rates in s⁻¹ over one saddle at one site, by harmonic transition-state theory. Each takes its method's energies, and r²SCAN+rVV10's quantum vibrations of the atoms that the zero-point terms cover, with those under 50 cm⁻¹ raised to that. The spread is that of the methods with dispersion. It isn't the whole error, since tunnelling, other paths, anharmonic motion and the other atoms' entropy are left out. None is given where a barrier is too low for the theory, or from a molecule that the method binds by under 3kT. They haven't been checked against measurements, and aren't rates of growth or etching.", "tables": [{"of": "From the surface before the step over saddle 2. The products lie above this saddle, so the whole step can be far slower.", "rates": [{"celsius": 25, "log10_per_second": {"r²SCAN+rVV10": -22.8, "HSE06-D3(BJ)": -24.7, "rev-vdW-DF2": -15.2, "RPBE": -11.0, "ωB97M-V on a cluster": -27.7}, "spread_in_decades": 12.5}, {"celsius": 250, "log10_per_second": {"r²SCAN+rVV10": -7.2, "HSE06-D3(BJ)": -8.3, "rev-vdW-DF2": -2.9, "RPBE": -0.4, "ωB97M-V on a cluster": -10.0}, "spread_in_decades": 7.1}, {"celsius": 600, "log10_per_second": {"r²SCAN+rVV10": 1.1, "HSE06-D3(BJ)": 0.5, "rev-vdW-DF2": 3.7, "RPBE": 5.2, "ωB97M-V on a cluster": -0.5}, "spread_in_decades": 4.2}]}, {"of": "Backwards from the path's end over saddle 2.", "rates": [{"celsius": 25, "log10_per_second": {"r²SCAN+rVV10": null, "HSE06-D3(BJ)": null, "rev-vdW-DF2": 10.5, "RPBE": null, "ωB97M-V on a cluster": 9.4}}, {"celsius": 250, "log10_per_second": {"r²SCAN+rVV10": null, "HSE06-D3(BJ)": null, "rev-vdW-DF2": 11.1, "RPBE": null, "ωB97M-V on a cluster": 10.4}}, {"celsius": 600, "log10_per_second": {"r²SCAN+rVV10": null, "HSE06-D3(BJ)": null, "rev-vdW-DF2": 11.4, "RPBE": null, "ωB97M-V on a cluster": 11.0}}]}]}, "notes": ["A separate search over sites and conformers found no product of this equation alone that lies more than 0.05 eV below this path's.", "HSE06-D3(BJ)'s values, and those on a cluster that build on them, are less sure, since the program warned of saddle 2 (dispersion reference change)."], "states": {"about": "All of these are r²SCAN+rVV10's, unless a key names another method. An atom's number is its place in the cell, and a bonded neighbour is any atom within about 1.3 times the sum of the covalent radii, which at a saddle can be a mere contact. Energies count from the surface before the step, with any arriving gas far away. An imaginary wavenumber is from DFT's curvature along a direction that the optimiser's model gave, so its size is a lower limit. Bader's charges are left out where their basins were doubtful, and on a slab with covalent bonds between like atoms, where their signs can mislead. Löwdin's are on another scale, and are too positive by the electrons that their orbitals miss, as their mean shows. A slab's gap and edges are those of the whole thin slab at its k-points, surface states and underside included, so they aren't the material's own. Those points omit Γ, so they can overstate even the slab's gap, and serve only to compare states. Where a molecule has no bound empty level, its LUMO is a state of its box. The dipole is the whole cell's, and is positive where its positive end is on top.", "in_order": [{"state": "the surface before the step", "is": "a minimum", "energy_eV": 0.0, "lengths_Å": {"Si49–Ge41": 2.41, "Si49–Si42": 2.38, "Ge41–Si42": 3.87}, "bonded_neighbours_Å": {"Ge41": "Si49 2.41, Ge56 2.44, Ge36 2.44, Ge33 2.46", "Si42": "Si37 2.37, Si49 2.38, Si34 2.40, Ge50 2.40", "Si49": "Cl81 2.05, Cl73 2.07, Si42 2.38, Ge41 2.41"}, "loewdin_charges_e": {"Ge41": -0.04, "Si42": 0.01, "Si49": 0.67, "mean of all atoms": 0.04}, "gap_eV": {"r²SCAN+rVV10": 1.53, "HSE06-D3(BJ)": 1.94}, "band_edges_from_the_vacuum_eV": {"r²SCAN+rVV10": {"highest_filled": -6.3, "lowest_empty": -4.78}, "HSE06-D3(BJ)": {"highest_filled": -6.6, "lowest_empty": -4.66}}, "dipole_e_Å": -0.9}, {"state": "the path's start", "is": "a minimum", "energy_eV": 0.0, "lengths_Å": {"Si49–Ge41": 2.41, "Si49–Si42": 2.37, "Ge41–Si42": 3.87}}, {"state": "saddle 1", "is": "a saddle", "energy_eV": 1.41, "lengths_Å": {"Si49–Ge41": 3.39, "Si49–Si42": 2.37, "Ge41–Si42": 3.56}, "imaginary_wavenumber_per_cm": 48, "bonded_neighbours_Å": {"Ge41": "Ge33 2.48, Ge56 2.49, Ge36 2.50", "Si42": "Si37 2.36, Si49 2.37, Si34 2.40, Ge50 2.40", "Si49": "Cl73 2.01, Cl81 2.03, Cl74 2.30, Si42 2.37"}, "loewdin_charges_e": {"Ge41": -0.16, "Si42": 0.04, "Si49": 0.83, "mean of all atoms": 0.04}, "gap_eV": {"r²SCAN+rVV10": 1.32, "HSE06-D3(BJ)": 1.69}, "dipole_e_Å": -0.66, "other_bonds_since_the_reactants": "Si49–Cl74 formed"}, {"state": "intermediate 1", "is": "a minimum", "energy_eV": 1.4, "lengths_Å": {"Si49–Ge41": 3.67, "Si49–Si42": 2.37, "Ge41–Si42": 3.55}, "other_bonds_since_the_reactants": "Si49–Cl74 formed"}, {"state": "saddle 2", "is": "a saddle", "energy_eV": 2.16, "lengths_Å": {"Si49–Ge41": 4.36, "Si49–Si42": 3.05, "Ge41–Si42": 3.13}, "imaginary_wavenumber_per_cm": 28, "bonded_neighbours_Å": {"Ge41": "Ge36 2.46, Ge33 2.46, Ge56 2.56", "Si42": "Si34 2.39, Si37 2.44, Ge50 2.49", "Si49": "Cl81 2.08, Cl73 2.08, Cl74 2.37"}, "loewdin_charges_e": {"Ge41": -0.03, "Si42": 0.07, "Si49": 0.62, "mean of all atoms": 0.04}, "gap_eV": {"r²SCAN+rVV10": 0.66, "HSE06-D3(BJ)": 0.97}, "dipole_e_Å": -0.81, "other_bonds_since_the_reactants": "Si49–Cl74 formed"}, {"state": "the path's end", "is": "a minimum", "energy_eV": 2.15, "lengths_Å": {"Si49–Ge41": 4.41, "Si49–Si42": 3.3, "Ge41–Si42": 3.11}, "bonded_neighbours_Å": {"Ge41": "Ge36 2.45, Ge33 2.47, Ge56 2.58", "Si42": "Si34 2.38, Si37 2.41, Ge50 2.50", "Si49": "Cl73 2.09, Cl81 2.10, Cl74 2.62"}, "loewdin_charges_e": {"Ge41": 0.01, "Si42": 0.06, "Si49": 0.54, "mean of all atoms": 0.04}, "gap_eV": {"r²SCAN+rVV10": 0.64, "HSE06-D3(BJ)": 0.96}, "dipole_e_Å": -0.9, "other_bonds_since_the_reactants": "Si49–Cl74 formed"}, {"state": "the surface after the step", "is": "a minimum", "lengths_Å": {"Ge41–Si42": 3.11}, "bonded_neighbours_Å": {"Ge41": "Ge36 2.45, Ge33 2.46, Ge56 2.59", "Si42": "Si37 2.36, Si34 2.38, Ge50 2.51"}, "loewdin_charges_e": {"Ge41": 0.01, "Si42": 0.06, "mean of all atoms": 0.04}, "gap_eV": {"r²SCAN+rVV10": 0.62, "HSE06-D3(BJ)": 0.97}, "band_edges_from_the_vacuum_eV": {"r²SCAN+rVV10": {"highest_filled": -6.33, "lowest_empty": -5.71}, "HSE06-D3(BJ)": {"highest_filled": -6.61, "lowest_empty": -5.64}}, "dipole_e_Å": -0.88}, {"state": "the leaving gas", "is": "a molecule of SiCl₂", "bonded_neighbours_Å": {"Si49": "Cl81 2.08, Cl73 2.08"}, "loewdin_charges_e": {"Si49": 0.6, "mean of all atoms": 0.06}, "homo_lumo_gap_eV": {"r²SCAN+rVV10": 3.3, "HSE06-D3(BJ)": 4.12}}]}, "structures": {"about": "Positions in Å of the reacting groups and the atoms that hold them, with the vacuum along +z. The minima and saddles are r²SCAN+rVV10's. The slab is periodic in its plane, so two bonded atoms may be printed a cell apart.", "the path's start": "Ge33 2.74 5.50 12.64; Si34 5.52 8.30 12.66; Ge36 5.56 2.79 12.42; Si37 8.27 5.52 12.42; Ge41 4.24 4.10 14.00; Si42 6.97 6.84 13.89; Si49 5.61 5.56 15.35; Ge50 8.82 7.79 15.10; Ge56 3.26 2.17 15.13; Cl73 4.23 6.99 15.94; Cl74 8.26 8.34 17.11; Cl81 6.22 5.02 17.24", "saddle 1": "Ge33 2.81 5.41 12.64; Si34 5.50 8.31 12.66; Ge36 5.49 2.88 12.49; Si37 8.25 5.43 12.41; Ge41 4.48 4.42 14.18; Si42 7.04 6.88 13.83; Si49 6.37 6.51 16.07; Ge50 9.00 7.85 14.81; Ge56 3.37 2.37 15.06; Cl73 4.69 7.52 16.53; Cl74 7.91 8.00 16.90; Cl81 6.57 5.11 17.51", "saddle 2": "Ge33 2.79 5.46 12.56; Si34 5.53 8.29 12.64; Ge36 5.54 2.85 12.39; Si37 8.14 5.52 12.46; Ge41 4.52 4.43 13.98; Si42 6.67 6.70 14.02; Si49 6.08 7.20 16.96; Ge50 8.78 7.66 14.91; Ge56 3.43 2.39 15.08; Cl73 5.54 8.19 18.71; Cl74 8.28 8.05 17.12; Cl81 6.22 5.26 17.69", "the path's end": "Ge33 2.79 5.47 12.56; Si34 5.54 8.29 12.62; Ge36 5.55 2.85 12.38; Si37 8.16 5.52 12.42; Ge41 4.53 4.42 13.97; Si42 6.68 6.66 13.92; Si49 5.70 7.42 16.98; Ge50 8.72 7.62 14.99; Ge56 3.42 2.39 15.10; Cl73 5.54 8.23 18.89; Cl74 8.26 8.00 17.14; Cl81 5.57 5.38 17.46"}, "notes_on_the_results": {"doubts": ["The layer is crowded, with a Cl of the reacting atom 3.05 Å from another atom's, and the energies include that strain or its relief.", "Another proposed path, which might be lower, came to nothing in DFT. What was to leave only moved into another bond.", "At saddle 2 none of the step's own bonds is clearly forming or breaking: each is either well beyond a bond's length or little changed by the unstable mode, in which Cl81 moves most. So it's either a very loose saddle or that of another motion on the way, such as a group's turning. Values that rest on it are this path's, and a better path may lie lower."]}, "run_times": ["search for the lowest product with the learned potential PET-MAD and D3(BJ), 2 runs (82 atoms): 85 to 162 s each on 16 vCPUs (AMD EPYC, Intel Xeon).", "r²SCAN+rVV10 relaxation, with the learned potential PET-MAD choosing the steps, 7 runs (79 to 82 atoms): 36 to 544 s each on 16 vCPUs (AMD EPYC, Intel Xeon).", "r²SCAN+rVV10 single point, with a search for lower electronic states, 13 runs (79 to 82 atoms): 71 to 266 s each on 16 vCPUs (AMD EPYC).", "r²SCAN+rVV10 relaxation of a molecule in the DFT code, with the learned potential PET-MAD choosing the steps, 2 runs (2 to 3 atoms): 11 to 20 s each on 8 vCPUs (AMD EPYC).", "r²SCAN+rVV10 single point of a molecule in the DFT code, with a search for lower electronic states, 2 runs (2 to 3 atoms): 14 to 32 s each on 8 vCPUs (AMD EPYC).", "relaxations with the learned potential PET-MAD and D3(BJ) (82 atoms): 168 s on 8 vCPUs (AMD EPYC).", "search for the step's paths with the learned potential PET-MAD and D3(BJ) (82 atoms): 794 s on 16 vCPUs (Intel Xeon).", "starts for a second search with the learned potential PET-MAD and D3(BJ) (82 atoms): 192 s on 8 vCPUs (AMD EPYC).", "searches for saddles and their ends with a learned potential, and not DFT (82 atoms): 53 s on one shared H100.", "single points on a second search's paths with the learned potential PET-MAD and D3(BJ) (82 atoms): 38 s on 4 vCPUs (AMD EPYC).", "r²SCAN+rVV10 search for saddles and their ends in the DFT code, with the learned potential PET-MAD choosing the steps (82 atoms): 3,137 s on 16 vCPUs (AMD EPYC).", "first guesses at the step's saddles with the learned potential PET-MAD and D3(BJ) (82 atoms): 248 s on 16 vCPUs (AMD EPYC).", "relaxations with a learned potential, and not DFT (79 atoms): 5 s on one shared H100.", "checks of the proposed structures with the learned potential PET-MAD and D3(BJ) (82 atoms): 25 s on 8 vCPUs (AMD EPYC).", "rev-vdW-DF2 single point of a molecule in the DFT code, with a search for lower electronic states (3 atoms): 12 s on 8 vCPUs (AMD EPYC).", "RPBE single point of a molecule in the DFT code, with a search for lower electronic states (3 atoms): 8 s on 8 vCPUs (AMD EPYC).", "HSE06-D3(BJ) single point of a molecule in the DFT code, with a search for lower electronic states (3 atoms): 11 s on 8 vCPUs (AMD EPYC).", "rev-vdW-DF2 single point, with a search for lower electronic states (82 atoms): 61 s on 16 vCPUs (AMD EPYC).", "RPBE single point, with a search for lower electronic states (82 atoms): 44 s on 16 vCPUs (AMD EPYC).", "HSE06-D3(BJ) single point, with a search for lower electronic states (82 atoms): 18 s on one H200.", "rev-vdW-DF2 single points on 4 structures in the DFT code, with a search for lower electronic states (82 atoms): 318 s on 16 vCPUs (AMD EPYC).", "RPBE single points on 4 structures in the DFT code, with a search for lower electronic states (82 atoms): 265 s on 16 vCPUs (AMD EPYC).", "HSE06-D3(BJ) single points on 4 structures in the DFT code, with a search for lower electronic states (82 atoms): 64 s on one H200.", "r²SCAN+rVV10 force constants by finite differences in the DFT code, 5 runs (79 to 82 atoms): 957 to 1,423 s each on 16 vCPUs (AMD EPYC 9755).", "r²SCAN+rVV10 force constants by finite differences in the DFT code (3 atoms): 35 s on 8 vCPUs (AMD EPYC).", "single points of a molecule or a capped cluster in HSE06-D3(BJ), ωB97M-V, r²SCAN+rVV10, in a triple-zeta basis, in the DFT code, 5 runs (29 to 32 atoms): 40 to 52 s each on 16 vCPUs (AMD EPYC).", "single points of a molecule or a capped cluster in HSE06-D3(BJ), ωB97M-V, r²SCAN+rVV10, in a triple-zeta basis, in the DFT code (3 atoms): 7 s on 8 vCPUs (Intel Xeon)."]}